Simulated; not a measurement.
{"formula": "SrGa12O19", "space_group": "P6_3/mmc", "property": "Seebeck coefficient against doping and temperature", "of": {"carriers": "electrons"}, "method": {"name": "Boltzmann equation at a constant relaxation time, on r²SCAN's bands with spin–orbit coupling", "program": "The DFT code and BoltzTraP2 26.3.1", "known_error": "In our only tests with gaps over 1 eV in r²SCAN, on three oxides and TiCoSb, whose gaps reach 2.2 eV, it fell short of all 14 measured coefficients, typically by a third. Our checks add no k-points between the lines that a note describes, so a value can occasionally be off by several times what they show, above all where many bands cross near an edge, as in a supercell."}, "notes": ["Each mass is that of one parabolic band with as many electrons and the same conductivity or Seebeck coefficient.", "The values without an axis are for grains of all orientations side by side.", "While one sign of carrier conducts, the coefficient depends on how the relaxation time changes with energy, and not on its length. The second set of values has scattering in proportion to the density of states, which in doped crystals missed measurements by more, nearly always falling short, and sometimes had the wrong sign.", "The highest power factor is sought among the dopings of 10¹⁷ to 10²¹ per cm³ that give the coefficient the carriers' own sign, and leave the Fermi level within 0.5 eV of the gap.", "Doping only moves the Fermi level in the static crystal's bands, which is crude at 10²¹ per cm³. Phonon drag and polarons are left out, and whether the crystal can be so doped or so heated isn't calculated.", "The remaining notes are on the crystal's structure and ground state.", "The gap in r²SCAN is typically 20 to 30% too narrow, by our tests."], "values": {"net_doping_per_cm3": [1e+18, 1e+19, 1e+20, 1e+21], "seebeck_coefficient_microvolt_per_K": {"300 K": [-330, -150, -41, null], "600 K": [-421, -230, -78, null], "900 K": [-475, -280, -110, null]}, "seebeck_coefficient_with_scattering_by_density_of_states_microvolt_per_K": {"300 K": [-285, -111, -22, null], "600 K": [-372, -183, -44, null], "900 K": [-422, -229, -67, null]}, "seebeck_coefficient_by_axis_microvolt_per_K": {"a": {"300 K": [-331, -150, -42, null], "600 K": [-422, -231, -82, null], "900 K": [-478, -284, -117, null]}, "c": {"300 K": [-330, -149, null, null], "600 K": [-418, null, null, null], "900 K": [null, null, null, null]}}, "conductivity_over_relaxation_time_1e18_per_ohm_m_s": {"300 K": [0.098, 0.96, 8.7, null], "600 K": [0.094, 0.93, 8.5, null], "900 K": [0.09, 0.89, 8.2, null]}, "conductivity_over_relaxation_time_by_axis_1e18_per_ohm_m_s": {"a": {"300 K": [0.1, 0.99, 9.1, null], "600 K": [0.097, 0.96, 9.0, null], "900 K": [0.094, 0.94, 8.8, null]}, "c": {"300 K": [0.092, 0.9, null, null], "600 K": [0.087, null, null, null], "900 K": [null, null, null, null]}}, "fermi_level_above_the_conduction_band_bottom_eV": {"300 K": [-0.03, 0.05, 0.26, null], "600 K": [-0.12, 0.01, 0.25, null], "900 K": [-0.23, -0.04, 0.23, null]}, "conductivity_mass_in_electron_masses": {"300 K": [0.29, 0.29, 0.33, null], "600 K": [0.3, 0.3, 0.33, null], "900 K": [0.31, 0.32, 0.34, null]}, "seebeck_mass_in_electron_masses": {"300 K": [0.28, 0.28, 0.3, null], "600 K": [0.28, 0.29, 0.29, null], "900 K": [0.29, 0.29, 0.29, null]}, "highest_power_factor_over_relaxation_time_1e10_W_per_m_K2_s": {"300 K": null, "600 K": 6.0, "900 K": 10}, "doping_at_that_power_factor_per_cm3": {"300 K": null, "600 K": 4e+19, "900 K": 6e+19}, "seebeck_coefficient_at_that_power_factor_microvolt_per_K": {"300 K": null, "600 K": -134, "900 K": -145}, "gap_of_these_bands_eV": 2.9}, "structure": {"cell": {"a": 5.799, "c": 22.778}, "sites": [["Sr", "2c", "1/3", "2/3", 0.25], ["Ga", "2a", 0, 0, 0], ["Ga", "2b", 0, 0, 0.25], ["Ga", "4f", "1/3", "2/3", 0.5273], ["Ga", "4f", "1/3", "2/3", 0.69], ["Ga", "12k", 0.1681, 0.3362, 0.1095], ["O", "4e", 0, 0, 0.1501], ["O", "4f", "1/3", "2/3", 0.0553], ["O", "6h", 0.8177, 0.6354, 0.25], ["O", "12k", 0.1554, 0.3108, 0.5526], ["O", "12k", 0.4955, 0.991, 0.1502]], "relaxed_in": "r²SCAN", "starting_structure": "a calculated one from the Materials Cloud three-dimensional crystals database, as copied in the data set Massive Atomic Diversity"}, "ground_state": {"method": "r²SCAN", "program": "dft", "energy_above_hull_meV_per_atom": 0, "magnetic_order": "none"}, "notes_on_the_results": {"notes": ["The bands have a gap of 2.90 eV, against a gap of 2.90 eV without spin–orbit coupling.", "The sums count the calculated bands' states within 1.2 eV of the band edges, with BoltzTraP2's limit on the Fermi function's argument (fd._FD_XMAX) set to 60. For the second set, our script finds the mean squared velocity at each energy in bins of 0.005 meV, on up to eight randomly shifted k-meshes.", "BoltzTraP2 interpolated the bands from 117 k-points that symmetry leaves distinct, and misses further points near the edges by about 3 meV. The crystal's lattice planes lie up to 22.8 Å apart, so each k-point near a band edge was put on a line of 16 across the zone, at right angles to those planes. As a check, the sums were repeated with lines of half as many, and with a Fourier series that is smoother from one line to the next, each time with other random shifts. That changes the given tables of Seebeck coefficients and conductivities by 5% or less, with a coefficient's size taken as at least 86 μV/K and at most 500. Any that it changes by over 5%, or doesn't give, is null, as is an axis's coefficient wherever its conductivity is. So is any mass or power factor that rests on one, or itself changes by over 10%, or whose best doping isn't settled.", "A Seebeck coefficient is also null where the Fermi level would lie over 0.5 eV beyond the gap, which wasn't calculated."]}, "run_times": {"this_property": ["r²SCAN+SOC single point with band energies, 3 runs (64 atoms, 16 k-points): from 70 s (bands at 14 k-points) to 1.7 min (bands at 28 k-points) on 16 vCPUs (AMD EPYC), summing to 4.1 min.", "r²SCAN+SOC single point with band energies, 2 runs (64 atoms, 16 k-points): 5.5 min (bands at 44 k-points) and 6.0 min (bands at 45 k-points) on 16 vCPUs (Intel Xeon).", "BoltzTraP2, band interpolation and Boltzmann transport, 3 runs (64 atoms, 38 bands): from 20 s (65 irreducible k-points) to 62 s (117 irreducible k-points) on 4 vCPUs (AMD EPYC), summing to 2.1 min.", "Together these used 4.3 vCPU-hours."]}}